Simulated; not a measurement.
{"fragment": "CH3", "formula": "CH3", "covered_by": "Al(CH3)*, 5 in the cell, or 5.3 a nm²", "face": "NiAl(110)", "about": "Part of a network of reactions for the thermal atomic layer deposition of NiAl on itself. The slab was cut from the crystal at rev-vdW-DF2's lattice (a = 2.881 Å), and is 6.2 Å thick, with its lowest 50% of atoms held and Al and Ni outermost. In rev-vdW-DF2 it had the lowest surface energy of 8 endings of 5 low-index faces that aren't polar, each in its smallest cell, at chemical potentials midway between those of the film's equilibria with its two neighbouring solids. In rev-vdW-DF2's tests of this slab with Cl, CO and an adatom, a finer k-mesh than the energies' moved an energy of adsorption by up to 0.02 eV (1.2%), a wider cell (where the site was the same) by 0.01 eV (1.1%), and more held layers by 0.04 eV (2.9%), where the percentages are of those energies' mean size.", "method": "Plane-wave PAW DFT in our DFT code. rev-vdW-DF2 made the structures and vibrations, from starts that learned potentials proposed, and r²SCAN+rVV10, optB88-vdW and RPBE are single points on those structures. optB88-vdW is close kin to rev-vdW-DF2, so their agreement shows little. RPBE has no dispersion, so it binds large fragments too weakly, to the slab and to each other. A star marks what is adsorbed. Energies are electronic, with no zero-point energy unless they say so. PET-MAD ran with D3 dispersion. The slab is Al32Ni32, with its lowest 32 atoms held, in a cell of 0.94 nm² by 22.5 Å, with a dipole correction. Its k-mesh is 2×2 shifted for structures and 3×3 for energies, which are extrapolated from a Gaussian smearing of 0.2 eV. Each energy had a search for lower electronic states. rev-vdW-DF2's also tested for a magnet, and the other methods have spin only where it found one. In a bond or a structure the slab's atoms are marked (s) and the layer's (l), and z is from the slab's highest atom under the layer alone. Atoms count as bonded within 1.22 times the sum of their covalent radii plus 0.1 Å, and hollows of different stacking aren't told apart. Wavenumbers are with the slab held still, so by the reduced mass the stretch of a bond to one of its atoms is too low, by up to about half where that atom is much the lighter. The layer is held still too, so the stretch of a heavy atom's bond to one of its light atoms can be several times too low. The layer's copies are spectators, and whatever the equation names is added to them. Every structure has that same count, which stay whole on the slab but are arranged anew, and its energy is taken against the layer alone, as its own search arranged it, which needn't be the lowest way. What is added can squeeze the spectators into the rest of a small cell, which can cost more than on a wide face at this coverage. Only a metal atom that is added, bare or in a complex, may bond to spectators, and not if one of its ligands is their like. Any other bond to one counts as another species, and so as another step. Whether such a layer would form, or last at a process's temperature, isn't tested here.", "the_layer_alone_in_rev-vdW-DF2": {"copies_by_their_bonds": {"Al to 2 Al and 2 Ni": 5}, "contacts_of_bonding_length_between_copies": {"Al–Al": 2}}, "known_errors": ["Against 9 binding energies of H, O and small molecules on Ru, Rh and Ir, derived from measurements, the mean absolute error was 0.33 eV (29% of the mean size) in rev-vdW-DF2, 0.49 (43%) in r²SCAN+rVV10, 0.33 (29%) in optB88-vdW and 0.29 (25%) in RPBE. In rev-vdW-DF2, all of them were too strong. RPBE's error is mostly that of NH₃ and two alkanes, which it binds too weakly or not at all. In rev-vdW-DF2, 7 differences between them of over 0.2 eV (0.61 on average) were 25% off, and 100% had the right sign. So rev-vdW-DF2 missed our pass mark (0.2 eV and 25%, with differences under 50% off and 85% right in sign). Trends between faces are barely tested. No measured case had a halogen, a precursor or a large ligand, or was on Mo or a compound.", "That check is of clean faces. Among spectators only two values were checked, water's binding among O on Ru and CO's barrier to burning among O on Rh (with 0.44 of a layer, against the measured 0.5), and the mean absolute error was 0.18 eV (20% of the mean size) in rev-vdW-DF2, 0.33 (37%) in r²SCAN+rVV10, 0.18 (21%) in optB88-vdW and 0.27 (30%) in RPBE. These are too few for a pass.", "A lower arrangement may exist. A fragment that is no step's reactant has seldom had such a start.", "Of 161 random states and tops on covered faces, a search twice as long from another seed found one lower by over 0.1 eV for 29 (18%), by 1.12 eV at most, and only a higher one for 25. It found one for 1 of the 2 that had none.", "In 14 random cases with no spin in the narrower cells, VASP's r²SCAN+rVV10 gave the saddles' heights over their two ends within 0.008 eV of this program's on average (1.0% of their mean size), and 0.04 eV at worst."], "search": "The learned potential PET-MAD relaxed 72 starts, and then 32 changes to the lowest. Some were set aside, as a spectator broke up (15 starts); it bonded to a spectator (6 starts). Another learned potential relaxed the lowest again. DFT relaxed 5 of the proposed structures.", "reaction": "CH3(g) → CH3*", "its_energy_eV": {"covered": {"rev-vdW-DF2": -1.56, "r²SCAN+rVV10": -1.32, "optB88-vdW": -1.62, "RPBE": -0.92, "range": "0.70 eV, 52% of their mean size (0.30 eV without RPBE)", "signs": "agree"}, "clean": {"rev-vdW-DF2": -1.69, "r²SCAN+rVV10": -1.69, "optB88-vdW": -1.59, "RPBE": -1.12}}, "rise_from_the_clean_face_eV": {"rev-vdW-DF2": 0.13, "r²SCAN+rVV10": 0.37, "optB88-vdW": -0.03, "RPBE": 0.2, "range": "0.40 eV, 219% of their mean size (0.40 eV without RPBE)", "signs": "too near zero to tell"}, "in_rev-vdW-DF2": {"bonded": "C to 1 Al", "bonded_on_the_clean_face": "C to 1 Al and 2 Ni", "bonds_to_the_slab_Å": {"C1–Al(s)": [2.03]}, "own_bonds_Å": {"C1–H2": 1.1, "C1–H3": 1.1, "C1–H4": 1.1}, "bader_charge_e": -0.72, "bader_charges_e": {"C1": -0.66, "H2": -0.04, "H3": -0.01, "H4": -0.01}, "work_function_eV": {"the_layer_alone": 4.17, "with_it": 4.27}, "to_the_nearest_spectators_Å": ["H3–Al(l) 2.99", "H2–H(l) 3.27", "H4–Al(l) 3.36"], "structure_Å": "C1 0.00 0.00 2.47; H2 0.56 0.93 2.65; H3 -1.03 0.19 2.80; H4 0.43 -0.78 3.11; Al(s) 0.04 -0.47 0.49; Al(l) -3.22 -1.52 1.70; H(l) 0.95 3.95 3.86; Al(l) 0.24 -3.82 1.71"}, "run_times": ["a search for a fragment's layers with the learned potential PET-MAD (119 atoms): 1,716 s on 16 vCPUs (AMD EPYC).", "anneals by molecular dynamics, and relaxations with a learned potential, and not DFT (89 atoms): 105 s on one shared H100.", "relaxations with a learned potential, and not DFT, 2 runs (89 to 93 atoms): 1 s each on one shared H100.", "rev-vdW-DF2 relaxation of a slab in our DFT code, 10 runs (89 to 93 atoms): 80 to 139 s each on 16 vCPUs (AMD EPYC).", "rev-vdW-DF2 single point on a slab in our DFT code, with a search for lower electronic states, 5 runs (89 to 93 atoms): 101 to 406 s each on 16 vCPUs (AMD EPYC, Intel Xeon).", "a search for a fragment's poses with the learned potential PET-MAD (68 atoms): 103 s on 16 vCPUs (AMD EPYC).", "a search for a fragment's poses among spectators with the learned potential PET-MAD (93 atoms): 267 s on 16 vCPUs (AMD EPYC).", "r²SCAN+rVV10 single point on a slab in our DFT code, with a search for lower electronic states, 2 runs (89 to 93 atoms): 94 to 343 s each on 16 vCPUs (AMD EPYC, Intel Xeon).", "optB88-vdW single point on a slab in our DFT code, with a search for lower electronic states, 2 runs (89 to 93 atoms): 43 to 46 s each on 16 vCPUs (AMD EPYC, Intel Xeon).", "RPBE single point on a slab in our DFT code, with a search for lower electronic states, 2 runs (89 to 93 atoms): 21 to 54 s each on 16 vCPUs (AMD EPYC, Intel Xeon).", "rev-vdW-DF2 force constants of an adsorbate by finite differences in our DFT code (93 atoms): 248 s on 16 vCPUs (AMD EPYC)."]}